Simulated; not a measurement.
{"material": "amorphous Ti₈₀Bi₂₀ oxide", "nominal_atomic_percent": {"Bi": 6.9, "O": 65.52, "Ti": 27.59}, "how_its_cells_were_made": "The learned potential PET-MAD-S 1.6 cooled 6 melts of about 100 atoms (starting temperature 2700 to 3300 K) at 60 to 72 K/ps, with its pressure corrected to DFT's, to 45% of their starting temperature, and then to 300 K in a few ps. VASP, in r²SCAN+rVV10 without spin, then relaxed each glass's atoms and volume at 0 K. Springs kept the hot anions from pairing. So fast a quench leaves more disorder than a real glass has, and the composition may really crystallise or unmix.", "cell": "Number 5 of 6. One cell's values scatter about the glass's.", "atoms_in_the_cell": {"Bi": 6, "O": 65, "Ti": 28}, "structure": {"method": "A learned potential's quench, last relaxed in r²SCAN+rVV10 by our DFT code.", "cubic_cell_side_angstrom": 10.652, "positions_angstrom": {"Bi": [[3.91, 3.73, 3.42], [1.54, 3.0, 0.05], [9.75, 2.21, 5.28], [7.43, 6.98, 6.49], [1.53, 5.67, 5.92], [8.2, 9.72, 3.25]], "O": [[1.8, 8.46, 1.48], [0.1, 3.63, 6.94], [5.52, 4.41, 9.99], [8.22, 0.49, 9.31], [1.2, 7.41, 9.44], [7.99, 4.82, 9.48], [9.91, 9.2, 8.46], [5.88, 8.54, 2.65], [0.9, 1.65, 8.85], [7.72, 0.64, 1.93], [4.63, 1.85, 4.96], [7.96, 7.49, 9.11], [6.09, 6.83, 0.35], [7.78, 9.59, 7.25], [1.01, 7.6, 4.26], [7.94, 2.77, 8.19], [9.25, 0.04, 4.9], [5.39, 3.0, 7.96], [2.41, 2.13, 3.67], [0.9, 9.48, 6.39], [7.27, 1.92, 5.93], [5.88, 7.97, 5.38], [6.35, 10.6, 4.24], [3.29, 0.3, 9.53], [2.57, 5.49, 3.95], [5.46, 2.0, 2.48], [3.46, 8.17, 3.8], [3.84, 6.8, 1.58], [9.71, 6.57, 0.04], [3.47, 5.72, 9.75], [7.92, 6.23, 4.33], [9.99, 6.18, 7.72], [5.71, 4.92, 2.35], [7.65, 2.86, 0.6], [3.21, 1.46, 7.08], [1.24, 1.76, 5.87], [5.79, 0.43, 7.9], [5.53, 5.3, 7.23], [9.01, 9.14, 0.24], [7.96, 3.02, 3.32], [3.46, 4.0, 1.31], [10.43, 10.15, 2.38], [10.0, 1.42, 0.27], [0.82, 9.97, 10.36], [3.09, 3.03, 9.06], [10.32, 5.3, 3.59], [2.69, 7.33, 6.43], [2.81, 4.32, 7.0], [3.65, 8.47, 10.38], [9.78, 7.56, 2.39], [2.05, 0.96, 1.28], [0.14, 4.2, 9.42], [9.62, 0.81, 7.27], [3.8, 9.95, 5.55], [8.16, 4.71, 6.59], [4.4, 10.3, 1.38], [5.56, 1.69, 10.25], [1.87, 10.41, 4.13], [6.36, 9.54, 0.01], [10.34, 1.92, 3.12], [10.17, 3.78, 1.34], [6.17, 3.97, 4.79], [1.37, 6.0, 1.33], [9.26, 8.03, 5.61], [8.18, 5.47, 1.7]], "Ti": [[10.22, 5.52, 1.68], [4.27, 4.57, 8.36], [6.86, 3.11, 9.69], [9.76, 6.95, 4.08], [7.8, 9.33, 9.56], [7.56, 0.74, 7.48], [2.92, 1.02, 5.21], [5.1, 9.07, 4.35], [2.25, 8.75, 5.4], [5.86, 0.79, 1.15], [1.74, 2.66, 7.48], [1.2, 0.89, 2.88], [10.25, 0.43, 9.35], [2.47, 7.0, 10.62], [5.18, 8.38, 0.98], [6.64, 3.78, 6.59], [7.82, 6.19, 10.6], [9.55, 4.35, 8.2], [9.05, 2.23, 1.62], [6.27, 1.82, 4.23], [10.64, 8.93, 1.16], [4.71, 5.23, 0.8], [2.36, 7.04, 2.92], [9.77, 9.7, 6.49], [2.72, 10.11, 0.28], [10.08, 7.41, 9.02], [7.3, 4.77, 3.28], [4.41, 1.37, 8.53]]}}, "density": {"method": "The volume that VASP's r²SCAN+rVV10 gave after the learned potential's quench.", "known_error": "It was 4% from the measured density (root mean square) in 45 oxide glasses and dense films.", "g_per_cm3": 4.99}, "thermal_conductivity": {"method": "Calculated by the harmonic theory of Allen and Feldman, in r²SCAN+rVV10 without spin, by our plane-wave PAW DFT code. That relaxed the cell's atoms again at its volume, to 0.003 eV/Å, and found its force constants by perturbation theory, at 500 eV and Γ. They were interpolated to 4×4×4 wavevectors, with the long-ranged forces of the Born charges. A mode's diffusivity sums its couplings to the others by the heat flux, and we gave that sum's delta function a Gaussian's standard deviation of 1.2 meV, which is four spacings of the lower half of the modes. The modes have Bose–Einstein statistics, and the structure is frozen at every temperature. Anharmonicity, the long free paths of sound waves, any electrons' heat and a film's interfaces are left out.", "known_error": "It usually reads low, and it failed its check on films. For about 55 bulk oxide glasses at room temperature, it gave a median 0.8 of the measured value, and 0.65 to 1.1 for eight in ten. About a quarter of those were measured as diffusivities, which we multiplied by our own heat capacities. For 19 oxide and nitride films the median was 0.8 too, but that range was 0.5 to 1.6, and it predicted the changes between one laboratory's films no better than assuming none. In–Zn and In–Ga–Zn oxides read 0.45 to 0.75, and no oxide of Hf or Zr could be checked. Other temperatures are nearly unchecked, and the cold values can be much lower still, as Si₃N₄'s was at 100 K.", "at_300_k_w_per_m_k": 1.01, "along_x_y_and_z_at_300_k_w_per_m_k": [1.12, 0.939, 0.975], "by_temperature_w_per_m_k": {"100 K": 0.419, "150 K": 0.641, "200 K": 0.806, "250 K": 0.924, "300 K": 1.01, "400 K": 1.12, "500 K": 1.18, "600 K": 1.22}}, "dielectric_response": {"method": "Perturbation theory in r²SCAN+rVV10 by our DFT code, on a shifted 2×2×2 mesh, with the ions' part from the harmonic modes at Γ. One soft mode can dominate that part in a cell.", "known_error": "These weren't themselves checked against measurements. In 356 oxide cells both constants were a median 2% above those of a method in VASP, whose static constant erred by about 25% against measured oxides. That one was 1.6 to 1.8 times too high for five of nine films with much La or Zr, and only 0.4 to 0.6 of the four highest measured constants, those of Nb₂O₅, SrTa₂O₆, LaLuO₃ and a bismuth borate.", "electronic_dielectric_constant": 5.67, "static_dielectric_constant": 36.1, "mean_born_charges_e": {"Bi": 4.8, "O": -2.75, "Ti": 5.36}}, "run_times": ["r²SCAN+rVV10 relaxation, perturbation theory with a field and Allen–Feldman sums in our DFT code (99 atoms): 600 s on 16 vCPUs (AMD EPYC)."]}